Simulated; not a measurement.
{"formula": "CaCu3P2", "space_group": "C2/m", "property": "Bader charges", "method": {"name": "r²SCAN, with Bader's analysis of the density", "program": "our DFT code", "known_error": "In our tests on over 100 crystals, our DFT code's and VASP's mean charges of an element differed by 0.01 e in the median, and by about 0.3 e at most, in perchlorates, where our DFT code's match a calculation with all the electrons."}, "notes": ["Sites are numbered by element in the order of the structure's list, and are given only where an element's atoms differ by 0.05 e or more.", "A Bader charge is not an oxidation state: in a salt it's usually smaller, and in an alloy it also counts how the atoms share the space.", "Our own script averages the atoms' charges, and gives any maximum of the density on a bond between two like atoms of a non-metal or metalloid to those atoms.", "Electrons between the atoms, as in an electride, count as an atom's unless the density has a maximum there."], "structure": {"cell": {"a": 14.575, "b": 3.881, "c": 7.002, "beta": 114.66}, "sites": [["Ca", "4i", 0.1507, 0, 0.0667], ["Cu", "4i", 0.0457, 0, 0.3758], ["Cu", "4i", 0.3141, 0, 0.5624], ["Cu", "4i", 0.404, 0, 0.3248], ["P", "4i", 0.1917, 0, 0.6902], ["P", "4i", 0.4813, 0, 0.8231]], "relaxed_in": "r²SCAN", "starting_structure": "a calculated one from the Alexandria database"}, "values": {"mean_charges_e": {"Ca": 1.41, "Cu": 0.16, "P": -0.94}, "charges_of_unlike_sites_e": {"Cu1": 0.18, "Cu2": 0.18, "Cu3": 0.13, "P1": -1.05, "P2": -0.84}, "mean_basin_volumes_Å3": {"Ca": 12.9, "Cu": 12.4, "P": 20.0}}, "ground_state": {"method": "r²SCAN", "program": "our DFT code", "energy_above_hull_meV_per_atom": 8, "magnetic_order": "none"}, "run_times": {"this_property": ["Our DFT code, r²SCAN single point with Bader charges (12 atoms, 525 k-points): 25 s on 16 vCPUs (AMD EPYC)."]}}